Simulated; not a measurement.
{"formula": "Na2PaTaN4", "space_group": "P2/m", "property": "relaxed structure and formation energy", "method": {"name": "r²SCAN", "program": "dft", "known_error": "On compounds of Pa to Cm in our tests, with or without rVV10, it missed over 50 measured formation enthalpies by 0.07 to 0.08 eV per atom and 147 volumes by 2.2% on average. Its competing phases and elements may have used any of our builds. Put on one zero, their energies agreed within 0.13 meV per atom in nine of ten, but about one magnetic run in fifty ended in another state."}, "notes": ["A learned potential took the relaxation's first steps, and DFT finished it. No distortion of lower symmetry was looked for, except any that an order of spins or orbitals brings, so the crystal may be unstable against one.", "The values with spin–orbit coupling rest on a further run, with no atom moved. All the others leave it out. With Pa to Cm we haven't tested the coupling's effect on the formation energy against measurement, and it can differ much between functionals and between programs.", "The hull is built from a list of measured and predicted phases of these elements, in the same method. Most of those were relaxed by a learned potential and then loosely by DFT, which in a few left the potential's cell as it was.", "In our tests the cohesive energies of 22 transition metals missed by 0.4 eV per atom on average, and a compound carries its elements' errors in proportion.", "In our tests the cohesive energies of Th to Cm missed by up to 1 eV per atom.", "A label such as Na1 counts that element's sites, in the structure's order.", "The formation energy is relative to bcc Na, tetragonal Pa, bcc Ta and N₂ molecules.", "Our list of phases has no other structure of this formula, so none was compared.", "Few compounds of Pa have been made, so a missing competing phase is likelier than usual.", "Protactinium has no stable isotope, so this crystal is radioactive.", "With spin–orbit coupling a gap in r²SCAN is usually too narrow, so it needn't be nearer the real one than the gap without."], "values": {"formation_energy_eV_per_atom": -1.223, "energy_above_hull_meV_per_atom": 53, "cohesive_energy_eV_per_atom": 5.68, "band_gap_eV": 1.02, "gap_is_direct": false, "least_direct_gap_eV": 1.81, "density_g_per_cm3": 7.82, "volume_Å3_per_atom": 13.65, "magnetic_order": "none", "formation_energy_with_spin_orbit_eV_per_atom": -1.234, "band_gap_with_spin_orbit_eV": 0.88, "least_direct_gap_with_spin_orbit_eV": 1.83, "dimensions_of_bonding": 3, "is_polar": false, "nearest_neighbours_Å": {"Ta–N": 2.09, "Pa–N": 2.27, "Na–N": 2.55}, "neighbours": {"Na1": "6 N (4 at 2.64 and 2 at 2.69 Å) [NaN₆ octahedron, angles 78 to 102°]", "Na2": "6 N (2 at 2.55 and 4 at 2.56 Å) [NaN₆ octahedron, angles 77 to 103°]", "Pa": "6 N at 2.27 Å, 2 Pa at 3.33 Å and 4 Ta at 3.34 Å [PaN₆ octahedron, angles 78 to 102°]", "Ta": "6 N (2 at 2.09 and 4 at 2.17 Å), 2 Ta at 3.33 Å and 4 Pa at 3.34 Å [TaN₆ octahedron, angles 80 to 100°]", "N1": "1 Ta at 2.09 Å, 2 Pa at 2.27 Å and 3 Na (2 at 2.56 and 1 at 2.69 Å)", "N2": "2 Ta at 2.17 Å, 1 Pa at 2.27 Å and 3 Na (1 at 2.55 and 2 at 2.64 Å)"}, "shortest_distances_of_other_pairs_Å": {"Na–Na": 3.33, "Na–Pa": 3.42, "Na–Ta": 3.42}, "lowest_mixture_of_other_formulas": [{"formula": "NaPaN2", "space_group": "R-3m", "share_of_atoms": 0.5, "formation_energy_eV_per_atom": -1.435, "structure_is_from": "OQMD"}, {"formula": "NaTaN2", "space_group": "R-3m", "share_of_atoms": 0.5, "formation_energy_eV_per_atom": -1.116, "structure_is_from": "the Materials Project"}], "energy_above_that_mixture_meV_per_atom": 53}, "structure": {"cell": {"a": 5.794, "b": 3.334, "c": 5.962, "beta": 108.57}, "sites": [["Na", "1a", 0, 0, 0], ["Na", "1e", 0.5, 0.5, 0], ["Pa", "1f", 0, 0.5, 0.5], ["Ta", "1g", 0.5, 0, 0.5], ["N", "2m", 0.2533, 0, 0.6914], ["N", "2n", 0.2834, 0.5, 0.3116]], "relaxed_in": "r²SCAN", "before_relaxation": {"source": "a calculated one from the Alexandria database", "space_group": "P2/m", "cell": {"a": 5.819, "b": 3.352, "c": 6.024, "beta": 108.47}, "sites": [["Na", "1a", 0, 0, 0], ["Na", "1e", 0.5, 0.5, 0], ["Pa", "1f", 0, 0.5, 0.5], ["Ta", "1g", 0.5, 0, 0.5], ["N", "2m", 0.2517, 0, 0.6901], ["N", "2n", 0.2831, 0.5, 0.3126]]}}, "notes_on_the_results": {"notes": ["Through its 6 N, Na1 shares edges with 6 Na, 4 Pa and 2 Ta, and corners with 6 Ta. Through its 6 N, Na2 shares edges with 6 Na, 2 Pa and 4 Ta, and corners with 6 Pa. Through its 6 N, Pa shares edges with 6 Na, 2 Pa and 4 Ta, and corners with 6 Na. Through its 6 N, Ta shares edges with 6 Na, 4 Pa and 2 Ta, and corners with 6 Na.", "No moments survive from a start with parallel spins.", "The band gap is indirect, from the zone-boundary point k = (0.5, 0.5, 0) to the zone-boundary point k = (0.5, 0, −0.5). The least direct gap lies at the zone-boundary point k = (0.5, 0, 0). Here k is in the reciprocal axes of the conventional cell.", "At its size, the gap in r²SCAN is typically 20 to 40% too narrow, by our tests, and can be under half the real one."]}, "run_times": {"relaxation_and_ground_state": ["The learned potential PET-MAD, first guess at the structure, which DFT may not use (8 atoms): 9 s on 4 vCPUs (AMD EPYC).", "r²SCAN single point, 3 runs (8 atoms): from 9 s (54 k-points) to 21 s (336 k-points) on 4 vCPUs (Intel Xeon), summing to 48 s.", "r²SCAN relaxation (8 atoms, 80 k-points, 6 steps): 16 s on 4 vCPUs (Intel Xeon).", "r²SCAN single point with band energies, 2 runs (8 atoms, 80 k-points): 10 s (bands at 15 k-points) and 18 s (bands at 135 k-points) on 4 vCPUs (Intel Xeon).", "r²SCAN+SOC single point with band energies (8 atoms, 54 k-points, bands at 14 k-points): 24 s on 4 vCPUs (Intel Xeon).", "r²SCAN+SOC single point with band energies (8 atoms, 54 k-points, with a search for the band edges over many further k-points): 4 s on 16 vCPUs (Intel Xeon).", "Together these used 9.4 vCPU-minutes."]}}